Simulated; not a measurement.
{"formula": "YSc2N3", "space_group": "P-3m1", "property": "point defect", "of": {"defect": "Zr on Y's site"}, "method": {"name": "r²SCAN supercell at one k-point, searched from several starting structures in PBEsol, corrected for its size, and set against HSE06's band edges", "program": "VASP 6.6.1, with our DFT code for the band edges and the permittivity, and pydefect 0.10.1 for the correction"}, "notes": ["Charges from +1 to −1 were calculated, in a supercell of 54 atoms whose images lie 9.8 Å apart. There, at one mean-value k-point, away from Γ, VASP relaxed nine defect structures with PBEsol, and then, with r²SCAN, the best at each charge that the defect held. A relaxation stops, often at its first step in the second functional, once it is predicted to gain under 4 meV more in the first or 8 meV in the second, and that gain is counted. One that runs out of steps may have up to 50 meV left. The size correction (after Kumagai and Oba) uses a static permittivity of 59.", "Only the nearest neighbours are listed, so longer bonds may be left out."], "caution": "Some of these results are doubtful; see the notes after them.", "structure": {"cell": {"a": 3.278, "c": 8.029}, "sites": [["Y", "1a", 0, 0, 0], ["Sc", "2d", "1/3", "2/3", 0.3404], ["N", "1b", 0, 0, 0.5], ["N", "2d", "1/3", "2/3", 0.8198]], "relaxed_in": "r²SCAN", "starting_structure": "a calculated one from the Open Quantum Materials Database"}, "values": {"host_band_gap_eV": 0.91, "stable_charges": [1, 0], "transition_levels": [{"charges": "+1/0", "above_valence_band_eV": 0.91, "below_conduction_band_eV": 0.0, "kind": "shallow donor"}], "formation_energy_with_fermi_level_at_valence_band_top_eV": {"+1": -1.38, "0": -0.47}, "formation_energy_with_fermi_level_in_mid_gap_eV": -0.92, "growth_for_these_energies": {"favours_the_defect": "most", "chemical_potentials_from_elements_at_0_K_eV": {"Zr": -0.43, "Y": 0.0}, "in_equilibrium_with": ["the phases into which the crystal would decompose, in its place", "solid ScN from the Materials Project", "solid YN from the Materials Project", "solid Sc₅ZrN₆ from Alexandria"]}}, "ground_state": {"method": "r²SCAN", "program": "our DFT code", "energy_above_hull_meV_per_atom": 54, "magnetic_order": "none"}, "notes_on_the_results": {"notes": ["Its formation energy is below zero at every Fermi level, so either the crystal takes up this defect in bulk, or a competing phase that would limit it isn't listed.", "Aligned by the mean electrostatic potential, HSE06's valence-band top lies 0.42 eV below r²SCAN's, and its conduction-band bottom 0.13 eV above r²SCAN's, whose gap is 0.36 eV with the supercell's settings. Unless it is said below, a deep level stays put while those edges move, so its depth changes by that edge's shift.", "The level (+1/0) is shallow: no deeper state of its electron was found by a search that began in PBEsol, and a hydrogen-like model with a calculated band mass of 0.24 free-electron masses binds it by under 0.01 eV.", "At a charge of +1, it has 6 N at 2.27 Å, where Y had 6 N at 2.38 Å.", "These energies put the crystal 54 meV per atom above its competing phases of other formulas, so it is taken as level with them, which narrows the chemical potentials' range or fixes them.", "Where Zr has a partly filled d or f shell, its levels are less sure, since r²SCAN misplaces such a shell. At a charge of −1 the extra electrons spread widely from each of the search's usual starting structures that settled in PBEsol, whose conduction band lies too low. So three distorted starting structures were relaxed again at a k-point where that band lies 0.16 eV higher. None gave a settled structure with those electrons localised in the gap. A DX centre isn't ruled out.", "N₂ is taken as no richer than at 1000 K and 1 bar, and all else is at 0 K. No growth is in equilibrium with so unstable a crystal. Its own atoms' chemical potentials are on average 0.05 eV higher than those that are used, and one element's may be many times that, which would shift the formation energies, but not the levels.", "The remaining notes are on the crystal's structure and ground state.", "In r²SCAN, a gap as narrow as this crystal's is often half the real one, or less."], "on_the_method": {"known_error": "Twenty donors' levels were 0.15 eV from measured ones on average, but the seven deeper than 0.1 eV were 0.4 off and the worst 1.4; formation energies were 0.5 eV off for Schottky and Frenkel pairs, nearly all in halides, and a like calculation of neutral oxygen vacancies was 0.8 eV off."}}, "run_times": {"this_property": ["Our DFT code, r²SCAN single point (6 atoms, 144 k-points): 7 s on 4 vCPUs (Intel Xeon Platinum 8488C).", "Our DFT code, HSE06 single point with band energies (6 atoms, 243 k-points, bands at 1 k-point): 19 s on 16 vCPUs (AMD EPYC).", "Our DFT code, r²SCAN single point with band energies (6 atoms, 243 k-points, bands at 4 k-points): 4 s on 4 vCPUs (Intel Xeon 6975P-C).", "Our DFT code, r²SCAN DFPT Γ-point phonons, permittivity and Born charges with their ground state (6 atoms, 400 k-points, 1,176-point k-mesh for the density and further k-points of its own for the field's response): 26 s on 16 vCPUs (AMD EPYC).", "pydefect, finite-size charge corrections, 8 runs: 2 to 4 s each on 4 vCPUs (Intel Xeon), summing to 19 s.", "Its runs, timed or not, include those on the perfect crystal, and any on an element, but not those behind its hull of competing phases."]}}